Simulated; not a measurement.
{"formula": "NiPdZnIn", "space_group": "F-43m", "property": "Bader charges", "method": {"name": "r²SCAN, with Bader's analysis of the density", "program": "our DFT code", "known_error": "In our tests on over 100 crystals, our DFT code's and VASP's mean charges of an element differed by 0.01 e in the median, and by about 0.3 e at most, in perchlorates, where our DFT code's match a calculation with all the electrons."}, "notes": ["A Bader charge is not an oxidation state: in a salt it's usually smaller, and in an alloy it also counts how the atoms share the space.", "Our own script averages the atoms' charges, and gives any maximum of the density on a bond between two like atoms of a non-metal or metalloid to those atoms.", "Electrons between the atoms, as in an electride, count as an atom's unless the density has a maximum there."], "structure": {"cell": {"a": 6.168}, "sites": [["Ni", "4a", 0, 0, 0], ["Pd", "4b", 0.5, 0.5, 0.5], ["Zn", "4c", 0.25, 0.25, 0.25], ["In", "4d", 0.75, 0.75, 0.75]], "relaxed_in": "r²SCAN", "starting_structure": "a calculated one from the Open Quantum Materials Database"}, "values": {"mean_charges_e": {"Ni": -0.23, "Pd": -0.66, "Zn": 0.34, "In": 0.55}, "mean_basin_volumes_Å3": {"Ni": 13.5, "Pd": 17.5, "Zn": 12.3, "In": 15.4}}, "ground_state": {"method": "r²SCAN", "program": "our DFT code", "energy_above_hull_meV_per_atom": 96, "magnetic_order": "none"}, "run_times": {"this_property": ["Our DFT code, r²SCAN single point with Bader charges (4 atoms, 15×15×15 k-mesh): 19 s on 4 vCPUs (Intel Xeon)."]}}